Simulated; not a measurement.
{"formula": "BiTaO4", "space_group": "Pnna", "property": "the gap in a hybrid whose share of exact exchange follows the crystal's screening", "method": {"name": "a dielectric-dependent hybrid, starting from the crystal as relaxed in r²SCAN", "program": "dft", "run_in": "DD-r²SCANH with spin–orbit coupling", "in_general": "DD-r²SCANH is r²SCAN with a share 1/ε∞ of exact exchange at every range. Elements beyond Ni bring spin–orbit coupling, except beside some lanthanides. Zero-point motion, narrowing wide gaps by up to 1 eV, is omitted. Allowing for both, over 39 solids (Riemelmoser et al., 2026, Nat. Commun. 17, 8323) its mean error was 0.1 eV for gaps under 4.5 eV and 0.4 above. HSE06 rivals it only below 2 eV. The DFT code gives the permittivity and the levels, and our own scripts find the band edges among them.", "caveats": ["This hybrid has no fitted number, but its authors chose r²SCAN as its base by agreement with measured band gaps, and this crystal may have been among those compared."]}, "notes": ["The DFT code calculated the crystal as relaxed in r²SCAN, with no atom moved, in the dielectric-dependent hybrid DD-r²SCANH, which here is r²SCAN with 18.7% exact exchange at every range."], "values": {"band_gap_by_DD-r²SCANH_in_eV": 4.72, "excess_of_the_least_direct_gap_over_the_band_gap_by_DD-r²SCANH_in_eV": 0, "electronic_permittivity_by_r²SCAN": 5.35}, "structure": {"cell": {"a": 5.66, "b": 11.8, "c": 4.984}, "sites": [["Bi", "4c", 0.25, 0, 0.2209], ["Ta", "4d", 0.6363, 0.25, 0.25], ["O", "8e", 0.0848, 0.0977, 0.9123], ["O", "8e", 0.1435, 0.6959, 0.0059]], "relaxed_in": "r²SCAN", "starting_structure": "a measured one from the Crystallography Open Database"}, "notes_on_the_results": {"notes": ["That share is the inverse of the electronic permittivity, which by perturbation theory in r²SCAN is 5.35, the mean of the principal values 5.20, 5.36 and 5.50.", "Band gap in DD-r²SCANH, with spin–orbit coupling: 4.72 eV, direct, at Γ. Without the coupling the band gap is 5.00 eV, and indirect."]}, "run_times": {"this_calculation": ["r²SCAN DFPT permittivity and Born charges with their ground state (24 atoms, 24 k-points, 6×6×6 k-mesh for the field's response in a reduced basis): 1.8 min on 16 vCPUs (AMD EPYC).", "r²SCAN-based global hybrid single point with band energies (24 atoms, 18 k-points, bands at 7 k-points): 92 s on 16 vCPUs (AMD EPYC).", "r²SCAN-based global hybrid+SOC single point with band energies (24 atoms, 18 k-points, bands at 1 k-point): 6.1 min on 32 vCPUs (AMD EPYC).", "Together these used 4.2 vCPU-hours."]}}